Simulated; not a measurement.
{"formula": "Sr3Ga3Ge2NbO14", "space_group": "P321", "property": "surface energy and band edges", "of": {"face": "(1 1 -2 1)", "terminations": ["half a plane of O, with O at 0.34 Å beneath it as cut", "half a plane of O, with O at 0.26 Å beneath it as cut"]}, "method": {"name": "r²SCAN on a slab", "program": "dft"}, "notes": ["The cut leaves half of one plane on each side, and a face that ends in a whole plane can have very different values.", "The cut breaks 8.3 Sr–O (2.51 to 2.92 Å), 3.1 Ga–O (1.83 to 1.87 Å), 1.0 Ge–O (1.77 Å) and 1.0 Nb–O (1.99 Å) bonds per nm², for the two new faces together.", "The slab's two sides differ, so its energy and stress are their means, and any pair of numbers is in the order of the terminations.", "The slab is bare and stoichiometric. A learned potential (PET-OMat) chose its cut.", "The remaining notes are on the crystal's structure and ground state.", "In a wide-gap oxide of Ti, V, Nb, Ta, Mo or W, the gap in r²SCAN is typically 0 to 15% below the measured edge of absorption, by our tests."], "caution": "Some of these results are doubtful; see the notes after them.", "values": {"mean_surface_energy_J_per_m2": null, "ionisation_energy_eV": null, "electron_affinity_eV": null}, "structure": {"cell": {"a": 8.39, "c": 5.12}, "sites": [["Sr", "3e", 0.4247, 0, 0], ["Ga", "3f", 0.7519, 0, 0.5], ["Ge", "2d", "1/3", "2/3", 0.4686], ["Nb", "1a", 0, 0, 0], ["O", "2d", "1/3", "2/3", 0.8034], ["O", "6g", 0.0897, 0.2183, 0.7666], ["O", "6g", 0.1587, 0.6951, 0.3201]], "relaxed_in": "r²SCAN", "starting_structure": "a calculated one from the Materials Cloud three-dimensional crystals database, as copied in the data set Massive Atomic Diversity", "slab": {"atoms": 138, "thickness_A": 19.5, "surface_cell": {"a": 9.83, "b": 9.83, "gamma": 95.3}}}, "ground_state": {"method": "r²SCAN", "program": "dft", "energy_above_hull_meV_per_atom": 0, "magnetic_order": "none"}, "notes_on_the_results": {"notes": ["As cut, the slab has an electric field inside, from a polar cut or from charge that passes between its sides, and it wasn't relaxed. Another termination of this face needn't have one. Such a field tilts a slab's levels, and makes its energy depend on its thickness. So its figures are unreliable, and none is given as a value."], "on_the_method": {"known_error": "None applies, since it gives no value."}}, "run_times": {"this_property": ["The learned potential PET-OMat, first guess at the structure, which DFT may not use (23 atoms): 13 s on 4 vCPUs (AMD EPYC).", "The learned potential PET-OMat, screening and relaxations of candidate slabs, 4 runs (at most 128 atoms): from 1.7 min (1 face) to 13 min (12 faces) on 16 vCPUs (AMD EPYC), summing to 20 min.", "r²SCAN relaxation in a fixed cell, 5 runs (cell with vacuum): from 33 s (46 atoms, 8 k-points, 7 steps) to 4.6 min (115 atoms, 24 k-points, 6 steps) on 16 vCPUs (AMD EPYC), summing to 9.0 min.", "r²SCAN single point, 16 runs: from 13 s (46 atoms, 12 k-points, cell with vacuum) to 9.3 min (138 atoms, 36 k-points, cell with vacuum) on 16 vCPUs (AMD EPYC), summing to 49 min.", "r²SCAN single point, 5 runs: from 19 s (23 atoms, 48 k-points) to 39 s (23 atoms, 72 k-points) on 4 vCPUs (AMD EPYC), summing to 2.7 min.", "r²SCAN single point with band energies (69 atoms, 12 k-points, bands at 22 k-points, cell with vacuum): 74 s on 16 vCPUs (AMD EPYC).", "r²SCAN single point with band energies (23 atoms, 36 k-points, bands at 1 k-point): 15 s on 4 vCPUs (AMD EPYC).", "HSE06 single point with band energies (23 atoms, 36 k-points, bands at 5 k-points): 64 s on 16 vCPUs (AMD EPYC).", "HSE06 single point, 2 runs (cell with vacuum): 72 s (46 atoms, 6 k-points) and 5.3 min (69 atoms, 8 k-points) on 16 vCPUs (AMD EPYC).", "Together these used 23 vCPU-hours.", "These runs were for 5 cuts of its faces together."]}}